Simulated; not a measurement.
{"formula": "Ba2MgPt4Ge3", "space_group": "P-4m2", "property": "electric field gradients and quadrupole couplings", "method": {"name": "r²SCAN", "program": "dft", "known_error": "These runs use's own PAW data, which differ from the ground state's."}, "notes": ["The gradients are for atoms at rest. Vzz is the tensor's principal value of largest size. A coupling is the size of eQVzz/h, for the isotope's tabulated quadrupole moment Q (Stone, IAEA, INDC(NDS)-0833, 2021). A site's number counts its element's sites in the structure's order.", "Spin–orbit coupling is left out, which can move the gradients at and beside Pt. In our tests it moved some heavy elements' by next to nothing, and Bi's in Bi₂Se₃ by over half."], "caution": "Some of these results are doubtful; see the notes after them.", "structure": {"cell": {"a": 4.494, "c": 10.479}, "sites": [["Ba", "2g", 0, 0.5, 0.2522], ["Mg", "1a", 0, 0, 0], ["Pt", "1c", 0.5, 0.5, 0.5], ["Pt", "1d", 0, 0, 0.5], ["Pt", "2g", 0, 0.5, 0.8682], ["Ge", "1b", 0.5, 0.5, 0], ["Ge", "2g", 0, 0.5, 0.6187]], "relaxed_in": "r²SCAN", "starting_structure": "a calculated one from the Alexandria database"}, "values": {"sites": {"Ba": {"Vzz_1e21_V_per_m2": -4.11, "asymmetry": 0.06, "isotope": "137Ba", "quadrupole_coupling_size_MHz": 23.4, "highest_NQR_line_MHz": 11.7}, "Mg": {"Vzz_1e21_V_per_m2": 1.06, "asymmetry": 0.0, "isotope": "25Mg", "quadrupole_coupling_size_MHz": 5.12, "highest_NQR_line_MHz": 1.53}, "Pt1": {"Vzz_1e21_V_per_m2": 13.5, "asymmetry": 0.0, "Vzz_axis": "along c"}, "Pt2": {"Vzz_1e21_V_per_m2": 10.8, "asymmetry": 0.0, "Vzz_axis": "along c"}, "Pt3": {"Vzz_1e21_V_per_m2": 28.3, "asymmetry": 0.14, "Vzz_axis": "at right angles to c"}, "Ge1": {"Vzz_1e21_V_per_m2": -3.8, "asymmetry": 0.0, "isotope": "73Ge", "quadrupole_coupling_size_MHz": 18.0, "highest_NQR_line_MHz": 3.0}, "Ge2": {"Vzz_1e21_V_per_m2": -1.25, "asymmetry": 0.51, "isotope": "73Ge", "quadrupole_coupling_size_MHz": 5.93, "highest_NQR_line_MHz": 0.967}}}, "ground_state": {"method": "r²SCAN", "program": "dft", "energy_above_hull_meV_per_atom": 97, "magnetic_order": "none"}, "notes_on_the_results": {"notes": ["By Löwdin's projections in the DFT code, Pt1's d orbitals hold 9.02 electrons, and dxy + dx²−y² − (dxz + dyz)/2 − dz² is −0.07, with z along the axis of Vzz; Pt2's d orbitals hold 9.02 electrons, and dxy + dx²−y² − (dxz + dyz)/2 − dz² is −0.04, with z along the axis of Vzz; Pt3's d orbitals hold 9.17 electrons, and dxy + dx²−y² − (dxz + dyz)/2 − dz² is −0.10, with z along the axis of Vzz. These counts move charge from anions to cations, so they compare only between sites with like neighbours, and to about 0.03 electron. A positive imbalance makes Vzz more positive, but uneven p orbitals, which aren't counted, often outweigh it.", "The gradient at Pt1, Pt2 and Pt3 is what is left of large parts that cancel.", "At Ba, Mg, Ge1 and Ge2, a coarser mesh of k-points may change the gradient by up to a quarter, or by 0.04 × 10²¹ V/m² where it is small.", "We haven't compared a gradient at Pt1, Pt2 and Pt3 with measurement, so the known error doesn't cover it."]}, "run_times": {"this_property": ["r²SCAN single point with electric field gradients (10 atoms, 1,960 k-points): 1.7 min on 4 vCPUs (Intel Xeon).", "r²SCAN single point with electric field gradients on a coarser k-mesh as a check (10 atoms, 864 k-points): 87 s on 4 vCPUs (Intel Xeon).", "r²SCAN single point (10 atoms, 432 k-points): 55 s on 4 vCPUs (Intel Xeon).", "Together these used 16 vCPU-minutes."]}}